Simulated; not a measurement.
{"formula": "BaRuAl4", "space_group": "Pmma", "property": "orbital make-up of the electronic states", "method": {"name": "r²SCAN, with Löwdin's projections of the states", "program": "our DFT code", "known_error": "In our tests on 61 crystals, our DFT code and VASP agreed within 0.05 eV on a centre and 1 point on a share nine times in ten, but another choice of orbitals often changes a share by 10 to 60% of itself, and typically moves a centre by 0.1 eV, or by 0.3 for an early metal's d and 0.7 for a metal's p."}, "notes": ["Our DFT code projects the states on free atoms' orbitals, made orthogonal by Löwdin's method, and our own script averages over energy, so counts and shares are approximate.", "A shell's centre is the mean energy of the middle 80% of its filled states, over all its element's atoms, and its marks are the means around their 10% and 90% points. Its count includes its share of the bonds, so a formally empty shell has one too.", "Energies are from the Fermi level, and states are counted down to −12 eV, or −17 for Ba 5p and Al 3p. A shell may have gaps between its marks, so its centre is a mean and needn't be a level. Weight in a distant band can pull a mark far out, and the centre too.", "Densities of states are of both spins, and are converged to about 5%, except beside narrow peaks and in dips. Those at the Fermi level are averaged over about 0.1 eV, so beside a steep edge they take in its tail.", "The rest of the states lies in shells that aren't named, such as most elements' outer s, or in no orbital, as between the atoms. Most metals' empty p shells aren't projected on, so their neighbours' counts and shares take in part of that weight.", "The empty d shell of Ba is projected on for the shares, and not for the counts.", "The d shell of Ba is wide enough to take in part of the neighbours' states, so its weight at the Fermi level can be too high.", "These states are calculated without spin–orbit coupling, which would split Ba 5p."], "structure": {"cell": {"a": 7.949, "b": 4.164, "c": 7.914}, "sites": [["Ba", "2e", 0.25, 0, 0.3985], ["Ru", "2e", 0.25, 0, 0.8346], ["Al", "2a", 0, 0, 0], ["Al", "2f", 0.25, 0.5, 0.0556], ["Al", "4j", 0.0744, 0.5, 0.76]], "relaxed_in": "r²SCAN", "starting_structure": "a calculated one from the Alexandria database"}, "values": {"filled_shells": {"Ba 5p": {"electrons_per_atom": 5.9, "centre_eV": -13.58, "lower_mark_eV": -13.8, "upper_mark_eV": -13.0}, "Ru 4d": {"electrons_per_atom": 7.8, "centre_eV": -2.42, "lower_mark_eV": -4.5, "upper_mark_eV": -0.8}, "Al 3p": {"electrons_per_atom": 2.2, "centre_eV": -2.98, "lower_mark_eV": -7.4, "upper_mark_eV": -0.5}}, "states_at_the_fermi_level_per_eV_per_atom": 0.54, "mean_states_per_eV_per_atom_in_ranges_from_the_fermi_level": {"−1.5 to 0 eV": 0.58, "−0.3 to 0 eV": 0.55, "0 to 0.3 eV": 0.49, "0 to 1.5 eV": 0.32}, "shares_at_the_fermi_level_percent": {"Al 3p": 50, "Ru 4d": 23, "Ba 5d": 17, "the rest": 10}, "states_at_the_fermi_level_per_eV_per_atom_of_its_element": {"Ba 5d": 0.55, "Ru 4d": 0.75, "Al 3p": 0.4}}, "ground_state": {"method": "r²SCAN", "program": "our DFT code", "energy_above_hull_meV_per_atom": 99, "magnetic_order": "none"}, "notes_on_the_results": {"notes": ["Within 1.5 eV of the Fermi level the density of states, per eV and atom and averaged over about 0.1 eV, is highest (0.74) at −0.95 eV. Within 1.5 eV of the Fermi level it is lowest (0.24) at +0.95 eV."]}, "run_times": {"this_property": ["Our DFT code, r²SCAN single point with density of states, 2 runs (12 atoms, 225 k-points, 1,296-point k-mesh for the density of states): 19 to 31 s each on 16 vCPUs (AMD EPYC).", "Of these, the runs added for the analysis of the shells (methods run: r²SCAN) used 5.1 vCPU-minutes.", "Of these, the runs added for the analysis of the Fermi level (methods run: r²SCAN) used 8.3 vCPU-minutes.", "A calculation may also rest on runs that weren't added for it."]}}